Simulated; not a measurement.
{"formula": "TiNiP", "space_group": "Pnma", "property": "vacancy", "of": {"defect": "P vacancy", "charge": 0}, "method": {"name": "r²SCAN supercell, relaxed in a fixed cell", "program": "dft", "known_error": "In 25 pure metals the vacancy's energy was 0.3 eV from the measured one on average and up to 1.1 eV off; no alloy or metallic compound was checked, and of magnetic compounds only two oxides, whose O vacancies were 0.3 and 0.9 eV too high."}, "notes": ["It is in a supercell of 72 atoms that repeats every 9.8 Å.", "In the compound the chemical potential of P is at most its element's, and wherever it is lower, the vacancy costs less by as much."], "caution": "Some of these results are doubtful; see the notes after them.", "structure": {"cell": {"a": 6.039, "b": 3.555, "c": 6.88}, "sites": [["Ti", "4c", 0.025, 0.25, 0.1756], ["Ni", "4c", 0.1474, 0.25, 0.5641], ["P", "4c", 0.2701, 0.25, 0.878]], "relaxed_in": "r²SCAN", "starting_structure": "a calculated one from the Materials Project"}, "values": {"formation_energy_with_its_atom_put_in_its_element_eV": 3.75, "the_same_with_no_atom_moved_eV": 3.96, "element_as": "black P (space group Cmce; measured enthalpies usually start from red P or else from white P, which lies higher)", "change_of_net_moment_muB": null}, "ground_state": {"method": "r²SCAN", "program": "dft", "energy_above_hull_meV_per_atom": 0, "magnetic_order": "none"}, "notes_on_the_results": {"notes": ["Relaxing moves the nearest atoms: 4 Ni by between 0.07 Å inwards and 0.06 Å outwards; 5 Ti by 0.02 to 0.13 Å inwards.", "A learned potential (PET-OMat) gave DFT its first guess, and found no other low minimum by pushing the atoms around this vacancy.", "It came out with a moment of 1.4 μB, which isn't settled, since r²SCAN gives false moments to some non-magnetic metals.", "The remaining notes are on the crystal's structure and ground state.", "Learned potentials relaxed some other structures of this formula and put them higher, and DFT didn't calculate them, so one may still be lower."]}, "run_times": {"this_property": ["The learned potential PET-OMat, relaxations of a supercell with a vacancy (71 atoms, 1 defect position): 43 s on 16 vCPUs (AMD EPYC).", "r²SCAN relaxation in a fixed cell, 3 runs (18 k-points, 4 steps): from 53 s (72 atoms) to 3.2 min (71 atoms, spin-polarised) on 16 vCPUs (AMD EPYC), summing to 5.0 min.", "r²SCAN single point, 5 runs: from 39 s (12 atoms, 1,080 k-points) to 16 min (71 atoms, 180 k-points, spin-polarised) on 16 vCPUs (AMD EPYC), summing to 24 min.", "r²SCAN single point (12 atoms, 108 k-points): 26 s on 4 vCPUs (Intel Xeon).", "Together these used 7.9 vCPU-hours.", "Its runs, timed or not, include those on the perfect crystal, but not any shared ones behind its element's energy."]}}